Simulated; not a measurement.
{"film": "Rh", "face": "Rh(211)", "precursor": "Rh(CH2CHCHCH2)Cp", "co_reactants": ["HCOOH"], "abbreviations": {"CpH": "cyclopentadiene, C5H6", "Cp": "cyclopentadienyl, C5H5"}, "about": "A calculated cycle of thermal atomic layer deposition (ALD), in growth on one face of the film itself, so it says nothing of nucleation on another material. Its values are calculated, and use a measurement only where they say so. The precursor and the process may never have been tried, and volatility wasn't calculated. * marks an adsorbed species, (g) a gas and (s) a solid. Formulas show which atoms are joined, and no multiple bonds.", "caveat": "In rev-vdW-DF2's tests of this slab with Cl, CO and an adatom, a finer k-mesh than the energies' moved an energy of adsorption by up to 0.02 eV (1.3%), a wider cell (where the site was the same) by 0.006 eV (0.4%), and more held layers by 0.03 eV (1.7%), where the percentages are of those energies' mean size. The clean slab has no moment in rev-vdW-DF2, but r²SCAN+rVV10 has a magnetic state that is 2 meV an atom lower, which isn't used.", "series": ["Thermal ALD on Rh(211) with HCOOH, in which the metal's precursor changes", "Thermal ALD on Rh(211) from Rh(CH2CHCHCH2)Cp, in which the co-reactant changes", "Thermal ALD from Rh(CH2CHCHCH2)Cp and HCOOH, in which the film or its face changes"], "conditions": "Rh(CH2CHCHCH2)Cp at 10 Pa for 2 s, then HCOOH at 100 Pa for 10 s, each followed by 5 s in vacuum.", "method": {"slab": "The slab was cut from the crystal at rev-vdW-DF2's lattice (a = 3.811 Å), and is 8.4 Å thick, with its lowest 50% of atoms held. It has (111) terraces three atoms wide, between (100) steps.", "dft": "Plane-wave PAW DFT in our DFT code. Each adsorbed fragment and each step was calculated alone on a slab about 11 to 14 Å wide. Learned potentials proposed poses and paths, and rev-vdW-DF2 gave the structures and the adsorbates' harmonic vibrations. r²SCAN+rVV10, optB88-vdW and RPBE are single points on those. optB88-vdW is close kin to rev-vdW-DF2, so their agreement shows little. RPBE has no dispersion, and can leave a molecule unbound on those structures, which acts as a false barrier to its landing, so its kinetics means little for bulky precursors.", "network": "The steps were listed by rule: the loss of each ligand, the scissions of small fragments, chosen transfers of H and of ligands, and the ways to volatile products. A step outside that list may be faster. A metal complex or silane that any of our cycles doses is taken only in the pose in which it lands, even where a step makes it on the face. Some have a form that is lower by 0.2 to about 2 eV, so such a step can be far too slow. A larger ligand breaks down only by the one or two routes that a rough search with the learned potential PET-MAD found easiest, and takes H in one order. That choice matters: for one Ru precursor, adding other cycles' carbon fragments cut the growth 7 to 600 times, and the precursor's own deposition thousands of times.", "rates": "Harmonic transition-state theory, on the adsorbates' own modes less a saddle's lowest, with those under 50 cm⁻¹ raised to that, and ideal gases with their full entropy. There's no tunnelling, and equivalent paths count once. Diffusion and a molecule's landing in its adsorbed state are assumed to have no barrier. An atom joins or leaves a solid, with no barrier, as a bare adatom. On a flat face a lone one usually lies well above the solid, so the last ligand may leave more easily at a real step or island. A metal atom can also do so with one of the face's O, as at a kink, and in a further run with one halogen. Either can give etching, which may or may not be real. Where DFT's layers of a compound film's own elements, or of Al or Zn, gather into islands, atoms also pass straight between those and the solids, which can speed etching as well as growth, though a step's values are a lone adatom's. Other atoms first have to leave theirs.", "simulation": "Our own mean-field rate equations, with 15 sites a nm² and nothing fitted to measurements, ran from the clean face for up to 100 cycles. Residues can go on building up for thousands, so even a growth that isn't marked as still changing may later fall, or stop. By-products never return, one with a metal, Si or B but no C or H leaves no faster than its vapour pressure in that functional allows (where it isn't also a reactant, and the calculated solids and 100 Pa of O2 can make it up; RPBE's is often many powers of ten above the others', and can give false etching), and the face keeps its structure. In a cycle, residues stay on top and block the face, and a solid that their chemical potentials favour is only noted. The precursor was also run by itself, on the steps that all its cycles on this face share, and once more with its metal's carbides, nitrides, oxides and phosphides free to grow and one atomic layer of the film within reach. Any carbon of its own can also become graphite, with no barrier, in a third such run, and in no other. In those three its own O, and its N except on a nitride, are crowded as its other fragments are. No other solid has a surface of its own, so the model can miss the growth of an oxide that ends a real window. The cycles ended sooner only where they repeated exactly, or were very slow to integrate. Any others are marked as still changing if their deposit varied by over 5% plus 0.005 atoms a nm² in the last 30, unless they swing. A swing's mean can depend on the time steps. Bare foreign adatoms that are under 1e-20 a site name no solid, unless the face also holds islands of them, or bare carbon chains.", "crowding": "A fragment's binding weakens as in DFT's layers of it, or of one with the same two or more atoms other than H, and steeply beyond the densest, which a small cell can make too sharp for a large ligand. Any other, and NH3, is raised by the layer's spreading pressure times its van der Waals footprint, and if it's volatile by at most its binding. Any attraction in DFT's layers is left out, unless single atoms gather into islands. A gas with a calculated vapour pressure counts as volatile above 1e-4 Pa, a sharp switch that can itself start or stop the growth. Only this cycle's own layers lend their curves, so another cycle on this face may crowd the same fragment differently. A molecule that may lie on top of the layer takes almost no room, so one that evaporates slowly can pile up past a layer. A metal complex's saddle is raised as its reactants are, and any other by the mean of its two sides. There are no hydrogen bonds between unlike species, so NH3 and H2O are hindered too much. In 5678 of our rev-vdW-DF2 calculations of a fragment or a saddle in a layer of another, made after this rule was chosen, the mean rise was 0.52 eV, and 0.80 eV by this rule, whose mean error was 0.50 eV (77% of the rises' mean size). 40% of those layers were of O, CO, Cl or F, and 75% on pure metals. A full layer can jam, since a step's products need their whole size in it, which can give a false lack of growth. Growth can be very sensitive to those sizes: making one residue 7% smaller cut one cycle's a hundredfold, and giving fragments that differ only in H their own sizes, in place of one, moved some onsets by over 200 K, in several functionals alike. The model also assumes that H crowds only H, that bare metal atoms crowd only each other, that a co-reactant's own O, N, halogen, Si, B, Al or Zn species crowd only each other (but for O beside a halide or oxide precursor), and that all the rest crowd each other. In DFT's layers those groups do crowd each other. The assumption stands in for a real layer's defects and for reactions on top of it, so the groups' amounts can add up to more than a real face holds. One further run has a single group. Where a layer was calculated in two cells, and its lone fragment binds more strongly in the wider one than in the narrower, that gain is left out, as is any smaller repulsion."}, "checks_against_measurements": ["This model missed our pass mark against published processes (70% of each outcome right, and temperatures within 50 K, better than guessing their median and 75% in order). So did an earlier version, whose cases guided its changes. It ran at its own doses, on flat faces, and is fitted to no case, but wasn't built blind to any. Growth counted, self-limited or not, at any temperature that the paper tried, unless one foreign solid stayed favoured. The figures are rev-vdW-DF2's. Its new cases are too few for a pass. Of 6 processes that grew the metal, it grew it in 3, but all of those are just old cases with one more dose. In 6 that grew an oxide or a nitride, it grew no metal, but nothing else either. For 7 precursors, its temperatures of decomposition were a mean 219 K from the published ones (42% of the absolute temperature; +162 K with its sign), or 120 K (23%; +40 K) if their carbon can become graphite, against 85 K for guessing their median. Many of the published ones are only upper bounds, and one is disputed. On the old cases, which are no test of the changes, it grew the metal in 19 of the 24 that did (RPBE in 4, and rev-vdW-DF2 in 2 if every adsorbate crowds every other), and wrongly in 3 of the 11 that didn't. It was off by 78 K (16%; +58 K) in 18 lowest reported temperatures of growth, against 47 K for guessing, and by 267 K (50%; +255 K) in 8 of decomposition, or 126 K (24%; +37 K) with graphite, against 86 K. Temperatures outside 50 to 650 °C count as those ends, and without graphite 9 of the 15 precursors didn't decompose below 650 °C. Most of the processes that grew the metal burn the ligands of Ru, Rh or Ir, and none confirms the model's growth from a chloride, or of a silicide or an aluminide.", "Against the tabulated enthalpies of 26 whole reactions of 12 precursors (halides, carbonyls and RuO₄), for each molecule of precursor, the mean absolute error was 1.57 eV (47% of the mean size) in rev-vdW-DF2, 1.59 (47%) in r²SCAN+rVV10, 1.94 (57%) in optB88-vdW and 1.76 (52%) in RPBE. Every one was too far uphill in every method, so the methods' spread doesn't show this error. VASP repeated three of them in all but RPBE, and was a further 0.05 to 0.36 eV uphill (2% to 13% of the error). In rev-vdW-DF2, 93 differences between them of over 0.3 eV (5.1 on average) were 15% off, and 95% had the right sign. So rev-vdW-DF2 missed our pass mark (0.5 eV and 15%). For 3 that burn two precursors' ligands, the mean absolute error was 5.53 eV (8.9% of the mean size) in rev-vdW-DF2, 4.46 (7.1%) in r²SCAN+rVV10, 5.67 (9.1%) in optB88-vdW and 4.88 (7.8%) in RPBE. So rev-vdW-DF2 missed our pass mark (the same).", "Against 15 barriers of small molecules on Ru, Rh, Ir and NiAl, derived from measurements (three are those of functionals that match molecular beams, one of them RPBE), the mean absolute error was 0.41 eV (46% of the mean size) in rev-vdW-DF2, 0.50 (55%) in r²SCAN+rVV10, 0.35 (39%) in optB88-vdW and 0.16 (18%) in RPBE. On average rev-vdW-DF2 put the 7 from the gas 0.56 eV (77%) too low, the 5 splittings on the surface 0.29 eV (31%) too low and the 3 recombinations 0.28 eV (22%) too high. In rev-vdW-DF2, 29 differences between them of over 0.2 eV (0.87 on average) were 58% off, and 86% had the right sign. So rev-vdW-DF2 missed our pass mark (0.2 eV and 25%, with differences under 50% off and 85% right in sign). RPBE met it. Trends between faces are barely tested. No measured case had a halogen, a precursor or a large ligand, or was on Mo or a silicide.", "Against 9 binding energies of H, O and small molecules on Ru, Rh and Ir, derived from measurements, the mean absolute error was 0.33 eV (29% of the mean size) in rev-vdW-DF2, 0.49 (43%) in r²SCAN+rVV10, 0.33 (29%) in optB88-vdW and 0.29 (25%) in RPBE. In rev-vdW-DF2, all of them were too strong. RPBE's error is mostly that of NH₃ and two alkanes, which it binds too weakly or not at all. In rev-vdW-DF2, 7 differences between them of over 0.2 eV (0.61 on average) were 25% off, and 100% had the right sign. So rev-vdW-DF2 missed our pass mark (0.2 eV and 25%, with differences under 50% off and 85% right in sign). Trends between faces are barely tested. No measured case had a halogen, a precursor or a large ligand, or was on Mo or a compound."], "this_network": {"fragments": 66, "steps": {"with a saddle": 94, "with no saddle on their lowest proposed path": 3, "with an estimated top": 2}, "layers": 14}, "how_steps_are_given": "Each functional's list is the reaction energy and the barrier (electronic, in eV), and log10 of the rate constant per second at 200, 300 and 400 °C. All are for the bare face, and count from reactants that lie apart, so crowding changes them. A rate is the constant times each reactant's coverage, and a landing's is for one site at its dose's pressure. The bonds and the prefactor are rev-vdW-DF2's, and the prefactor goes with the electronic barrier at 300 °C. The lists of fastest steps rank only scissions, chosen transfers and desorption, and not additions or most other reverse steps, which may be faster.", "cycle": {"simulation": "rev-vdW-DF2's at 400 °C", "outcome": "self-limited growth", "its last cycle's balance for each Rh atom, to two figures, without traces but with side reactions, which an endless supply of gas can make huge": "Rh(CH2CHCHCH2)Cp(g) + 36000 HCOOH(g) → Rh(s) + 0.35 CH2CHCHCH2(g) + 10000 CO2(g) + 0.083 C2H2(g) + 26000 CO(g) + 10000 H2(g) + 26000 H2O(g)", "route": "One closed route along that cycle's net flows, for one unit of Rh. Others run beside it, so its net reaction needn't be the balance.", "net": {"reaction": "Rh(CH2CHCHCH2)Cp(g) + 18 HCOOH(g) → Rh(s) + 27 CO(g) + 29/2 H2(g) + 9 H2O(g)", "electronic energy, and free energy at 200, 300 and 400 °C with each gas at 1 bar, in eV": {"rev-vdW-DF2": [27.98, 2.24, -2.21, -6.66], "r²SCAN+rVV10": [30.22, 4.48, 0.04, -4.42], "optB88-vdW": [25.85, 0.11, -4.33, -8.79], "RPBE": [23.17, -2.57, -7.01, -11.47]}, "agreement": "The functionals disagree on the sign at 300 °C, where they differ by up to 7.05 eV, or 208% of its mean size.", "by_other_methods": {"about": "Enthalpy at 298 K, partly from measurement. The gases and the solid's free atoms are in each method, in Gaussians, with rev-vdW-DF2's vibrations. The atoms condense by their elements' measured enthalpies of sublimation (CRC Handbook, 2000), and a compound forms from its elements in rev-vdW-DF2. It has no spin–orbit coupling, whose lowering of a heavy atom would put deposition further downhill. No rate or simulation uses it. Against the tabulated enthalpies of 12 reductions of gaseous halides and oxides by H₂, the mean absolute error was 0.46 eV (20% of the mean size) in ωB97M-V, 0.55 (23%) in ωB97M(2) and 0.35 (15%) in CCSD(T). So ωB97M-V missed our pass mark (0.5 eV and 15%). On the 26 reactions by which the slabs' methods were checked, the mean absolute error was 0.72 eV (21% of the mean size) in ωB97M-V, 0.85 (25%) in ωB97M(2) and 0.32 (9.4%) in CCSD(T). On the 3 that burn ligands, the mean absolute error was 1.68 eV (2.7% of the mean size) in ωB97M-V, 1.68 (2.7%) in ωB97M(2) and 0.32 (2.1%) in CCSD(T) (on the 1 that gave a value). No scored case had Rh or Ir.", "enthalpy_at_25_°C_eV": {"CCSD(T)": 13.7, "ωB97M-V": 15.55, "ωB97M(2)": 15.25}}}, "doses": [{"dose": "Rh(CH2CHCHCH2)Cp", "sum": "Rh(CH2CHCHCH2)Cp(g) → Rh(s) + 2 CHCHC* + 7/2 H2(g) + C2* + C*", "steps": [{"step": "Rh(CH2CHCHCH2)Cp(g) → Rh(CH2CHCHCH2)(Cp)*", "rev-vdW-DF2": [-3.84, 0.0, 3.7, 3.7, 3.7], "r²SCAN+rVV10": [-4.38, 0.0, 3.7, 3.7, 3.7], "optB88-vdW": [-3.79, 0.0, 3.7, 3.7, 3.7], "RPBE": [-1.25, 0.0, 3.7, 3.7, 3.7]}, {"step": "Rh(CH2CHCHCH2)(Cp)* → Rh(Cp)* + CH2CHCHCH2*", "note": "Its top is the highest of several saddles.", "rev-vdW-DF2": [-1.41, 0.08, 12.5, 12.6, 12.7], "r²SCAN+rVV10": [-1.5, 0.08, 12.4, 12.5, 12.6], "optB88-vdW": [-1.37, 0.09, 12.3, 12.4, 12.5], "RPBE": [-1.75, 0.06, 12.7, 12.7, 12.8], "bonds_at_the_saddle": "Rh–C 2.26 Å", "log10_prefactor": 13.3}, {"step": "Rh(Cp)* → Rh* + (Cp)*", "rev-vdW-DF2": [0.12, 0.44, 8.0, 8.8, 9.4], "r²SCAN+rVV10": [0.14, 0.46, 7.9, 8.7, 9.3], "optB88-vdW": [0.11, 0.43, 8.1, 8.9, 9.5], "RPBE": [0.16, 0.58, 6.6, 7.6, 8.4], "bonds_at_the_saddle": "Rh–C 2.90 Å", "log10_prefactor": 12.7}, {"step": "(Cp)* → cyclo[CCHCHCHCH]* + H*", "rev-vdW-DF2": [0.12, 0.76, 6.8, 8.0, 8.8], "r²SCAN+rVV10": [-0.07, 0.64, 8.1, 9.1, 9.7], "optB88-vdW": [0.25, 0.91, 5.2, 6.7, 7.7], "RPBE": [0.53, 1.18, 2.4, 4.4, 5.7], "bonds_at_the_saddle": "C–H 1.58 Å", "log10_prefactor": 14.7}, {"step": "cyclo[CCHCHCHCH]* → cyclo[CCCHCHCH]* + H*", "rev-vdW-DF2": [0.24, 0.83, 5.5, 6.8, 7.7], "r²SCAN+rVV10": [0.27, 0.91, 4.6, 6.1, 7.1], "optB88-vdW": [0.27, 0.9, 4.8, 6.2, 7.3], "RPBE": [0.31, 0.83, 5.5, 6.8, 7.8], "bonds_at_the_saddle": "C–H 1.57 Å", "log10_prefactor": 14.1}, {"step": "cyclo[CCCHCHCH]* → CCHCHCHC*", "rev-vdW-DF2": [-1.0, 0.44, 9.0, 9.8, 10.3], "r²SCAN+rVV10": [-1.07, 0.44, 9.1, 9.8, 10.4], "optB88-vdW": [-1.0, 0.48, 8.6, 9.4, 10.0], "RPBE": [-1.07, 0.36, 9.9, 10.5, 10.9], "bonds_at_the_saddle": "C–C 1.85 Å", "log10_prefactor": 13.7}, {"step": "CH2CHCHCH2* → CH2CHCCH2* + H*", "rev-vdW-DF2": [0.47, 0.96, 3.7, 5.2, 6.3], "r²SCAN+rVV10": [0.45, 0.99, 3.3, 4.9, 6.1], "optB88-vdW": [0.56, 1.02, 3.0, 4.7, 5.9], "RPBE": [0.91, 1.15, 1.6, 3.5, 4.9], "bonds_at_the_saddle": "C–H 1.64 Å", "log10_prefactor": 13.6}, {"step": "CCHCHCHC* → CHCHC* + CHC*", "rev-vdW-DF2": [-0.08, 1.17, 1.4, 3.5, 5.0], "r²SCAN+rVV10": [-0.24, 1.15, 1.6, 3.7, 5.1], "optB88-vdW": [-0.01, 1.24, 0.7, 2.9, 4.4], "RPBE": [-0.09, 1.22, 0.9, 3.0, 4.6], "bonds_at_the_saddle": "C–C 2.01 Å", "log10_prefactor": 13.8}, {"step": "CH2CHCCH2* → CH2CHCCH* + H*", "rev-vdW-DF2": [-0.5, 0.35, 10.6, 11.1, 11.4], "r²SCAN+rVV10": [-0.63, 0.28, 11.4, 11.7, 11.9], "optB88-vdW": [-0.41, 0.48, 9.2, 9.9, 10.4], "RPBE": [-0.44, 0.43, 9.8, 10.4, 10.8], "bonds_at_the_saddle": "C–H 1.43 Å", "log10_prefactor": 14.1}, {"step": "CH2CHCCH* → CHCHCCH* + H*", "rev-vdW-DF2": [-0.03, 0.56, 8.4, 9.3, 9.9], "r²SCAN+rVV10": [-0.13, 0.59, 8.1, 9.0, 9.7], "optB88-vdW": [0.04, 0.59, 8.1, 9.0, 9.7], "RPBE": [0.07, 0.52, 8.8, 9.6, 10.2], "bonds_at_the_saddle": "C–H 1.59 Å", "log10_prefactor": 14.2}, {"step": "CHCHCCH* → CHCHC* + CH*", "rev-vdW-DF2": [-0.59, 0.63, 6.2, 7.3, 8.2], "r²SCAN+rVV10": [-0.68, 0.66, 5.9, 7.1, 7.9], "optB88-vdW": [-0.54, 0.62, 6.3, 7.4, 8.2], "RPBE": [-0.61, 0.57, 6.8, 7.8, 8.6], "bonds_at_the_saddle": "C–C 2.39 Å", "log10_prefactor": 12.9}, {"step": "CHC* → C2* + H*", "rev-vdW-DF2": [0.39, 1.05, 3.4, 5.1, 6.4], "r²SCAN+rVV10": [0.32, 1.05, 3.4, 5.2, 6.4], "optB88-vdW": [0.44, 1.11, 2.7, 4.6, 5.9], "RPBE": [0.48, 1.13, 2.5, 4.5, 5.8], "bonds_at_the_saddle": "C–H 1.56 Å", "log10_prefactor": 14.4}, {"step": "CH* → C* + H*", "rev-vdW-DF2": [-0.16, 0.72, 6.8, 7.9, 8.7], "r²SCAN+rVV10": [-0.24, 0.72, 6.8, 7.9, 8.7], "optB88-vdW": [-0.09, 0.81, 5.8, 7.1, 8.0], "RPBE": [-0.11, 0.77, 6.2, 7.5, 8.3], "bonds_at_the_saddle": "C–H 1.37 Å", "log10_prefactor": 14.2}, {"step": "2 H* → H2*, with no saddle by assumption", "times": "7/2", "note": "Many starts of H2* fell apart as they relaxed on the learned potential PET-MAD, so the simulation lets it split and rejoin with no saddle, beside any path that has one. DFT didn't test that.", "reaction_energy_eV": {"rev-vdW-DF2": 0.54, "r²SCAN+rVV10": 0.6, "optB88-vdW": 0.52, "RPBE": 0.48}}, {"step": "H2* → H2(g)", "times": "7/2", "rev-vdW-DF2": [0.59, 0.59, 8.3, 9.3, 10.0], "r²SCAN+rVV10": [0.75, 0.75, 6.5, 7.8, 8.7], "optB88-vdW": [0.52, 0.52, 9.0, 9.8, 10.4], "RPBE": [0.38, 0.38, 10.5, 11.1, 11.5], "log10_prefactor": 14.4}, {"step": "Rh* → Rh(s)", "reaction_energy_eV": {"rev-vdW-DF2": -0.4, "r²SCAN+rVV10": -0.39, "optB88-vdW": -0.38, "RPBE": -0.34}}]}, {"dose": "HCOOH", "sum": "18 HCOOH(g) + 2 CHCHC* + C2* + C* → 27 CO(g) + 11 H2(g) + 9 H2O(g)", "steps": [{"step": "HCOOH(g) → HCOOH*", "times": "18", "rev-vdW-DF2": [-1.0, 0.0, 5.1, 5.0, 5.0], "r²SCAN+rVV10": [-1.19, 0.0, 5.1, 5.0, 5.0], "optB88-vdW": [-1.03, 0.0, 5.1, 5.0, 5.0], "RPBE": [-0.38, 0.0, 5.1, 4.9, 4.6]}, {"step": "CHCHC* → CHC* + CH*", "times": "2", "rev-vdW-DF2": [-0.37, 1.21, 0.7, 2.9, 4.4], "r²SCAN+rVV10": [-0.51, 1.26, 0.2, 2.5, 4.1], "optB88-vdW": [-0.24, 1.28, -0.1, 2.3, 3.9], "RPBE": [-0.22, 1.25, 0.3, 2.5, 4.1], "bonds_at_the_saddle": "C–C 1.70 Å", "log10_prefactor": 13.5}, {"step": "HCOOH* → COOH* + H*", "times": "18", "rev-vdW-DF2": [-0.56, 0.16, 11.6, 11.7, 11.8], "r²SCAN+rVV10": [-0.69, 0.08, 12.4, 12.3, 12.3], "optB88-vdW": [-0.51, 0.23, 10.8, 11.0, 11.2], "RPBE": [-0.49, 0.25, 10.6, 10.9, 11.1], "bonds_at_the_saddle": "C–H 1.37 Å", "log10_prefactor": 13.1}, {"step": "COOH* → CO* + OH*", "times": "18", "rev-vdW-DF2": [-0.97, 0.51, 8.6, 9.5, 10.2], "r²SCAN+rVV10": [-1.05, 0.56, 8.1, 9.1, 9.8], "optB88-vdW": [-0.99, 0.46, 9.1, 9.9, 10.5], "RPBE": [-0.92, 0.47, 9.0, 9.9, 10.4], "bonds_at_the_saddle": "C–O 1.74 Å", "log10_prefactor": 14.0}, {"step": "CHC* → CH* + C*", "times": "2", "rev-vdW-DF2": [-0.02, 1.45, -1.7, 0.9, 2.8], "r²SCAN+rVV10": [-0.16, 1.52, -2.4, 0.3, 2.3], "optB88-vdW": [0.11, 1.52, -2.4, 0.3, 2.3], "RPBE": [0.09, 1.49, -2.1, 0.6, 2.5], "bonds_at_the_saddle": "C–C 1.91 Å", "log10_prefactor": 13.7}, {"step": "CH* → C* + H*", "times": "4", "values": "as above"}, {"step": "2 OH* → H2O* + O*", "times": "9", "rev-vdW-DF2": [0.6, 0.68, 6.3, 7.4, 8.1], "r²SCAN+rVV10": [0.72, 0.75, 5.6, 6.7, 7.6], "optB88-vdW": [0.62, 0.68, 6.3, 7.3, 8.1], "RPBE": [0.54, 0.8, 5.0, 6.3, 7.2], "bonds_at_the_saddle": "O–H 1.30 Å, H–O 1.16 Å", "log10_prefactor": 13.3}, {"step": "C2* + O* → CCO*", "rev-vdW-DF2": [-0.06, 1.77, -6.2, -2.9, -0.6], "r²SCAN+rVV10": [0.02, 1.87, -7.2, -3.8, -1.3], "optB88-vdW": [-0.08, 1.73, -5.8, -2.6, -0.3], "RPBE": [-0.25, 1.9, -7.6, -4.1, -1.6], "bonds_at_the_saddle": "C–O 2.06 Å", "log10_prefactor": 12.7}, {"step": "CCO* → CO* + C*", "rev-vdW-DF2": [-0.96, 0.45, 8.7, 9.5, 10.1], "r²SCAN+rVV10": [-1.08, 0.47, 8.5, 9.4, 10.0], "optB88-vdW": [-0.93, 0.45, 8.7, 9.5, 10.1], "RPBE": [-1.0, 0.44, 8.8, 9.6, 10.2], "bonds_at_the_saddle": "C–C 1.90 Å", "log10_prefactor": 13.5}, {"step": "H2O* → H2O(g)", "times": "9", "rev-vdW-DF2": [0.65, 0.65, 8.3, 9.4, 10.0], "r²SCAN+rVV10": [0.8, 0.8, 6.8, 8.1, 8.9], "optB88-vdW": [0.65, 0.65, 8.3, 9.3, 10.0], "RPBE": [0.23, 0.23, 12.8, 13.0, 13.1], "log10_prefactor": 15.1}, {"step": "C* + O* → CO*", "times": "8", "rev-vdW-DF2": [-0.45, 1.25, -0.7, 1.6, 3.3], "r²SCAN+rVV10": [-0.34, 1.33, -1.5, 1.0, 2.7], "optB88-vdW": [-0.59, 1.19, 0.0, 2.2, 3.7], "RPBE": [-0.75, 1.32, -1.4, 1.0, 2.8], "bonds_at_the_saddle": "C–O 2.04 Å", "log10_prefactor": 12.7}, {"step": "CO* → CO(g)", "times": "27", "rev-vdW-DF2": [2.17, 2.17, -6.7, -2.8, -0.1], "r²SCAN+rVV10": [2.37, 2.37, -8.8, -4.5, -1.6], "optB88-vdW": [2.11, 2.11, -6.1, -2.3, 0.3], "RPBE": [1.76, 1.76, -2.3, 0.9, 3.0], "log10_prefactor": 16.3}, {"step": "2 H* → H2*, with no saddle by assumption", "times": "11", "values": "as above"}, {"step": "H2* → H2(g)", "times": "11", "values": "as above"}]}]}, "competing_reactions": {"fastest_steps_of_each_reactant_and_ligand": {"Rh(CH2CHCHCH2)(Cp)*": [{"step": "Rh(CH2CHCHCH2)(Cp)* → Rh(Cp)* + CH2CHCHCH2*", "values": "as above"}, {"step": "Rh(CH2CHCHCH2)(Cp)* → Rh(CH2CHCHCH2)* + (Cp)*", "note": "Its lowest proposed path only rose, with no saddle, so the barrier is a lower bound for that path.", "rev-vdW-DF2": [-1.2, 0.13, 11.5, 11.8, 11.9], "r²SCAN+rVV10": [-1.19, 0.12, 11.6, 11.8, 12.0], "optB88-vdW": [-1.2, 0.11, 11.7, 11.9, 12.1], "RPBE": [-1.53, 0.04, 12.4, 12.5, 12.6], "log10_prefactor": 12.9}, {"step": "Rh(CH2CHCHCH2)(Cp)* → Rh(cyclo[CCHCHCHCH])(CH2CHCHCH2)* + H*", "rev-vdW-DF2": [-0.98, 0.51, 8.5, 9.2, 9.8], "r²SCAN+rVV10": [-1.06, 0.5, 8.5, 9.3, 9.8], "optB88-vdW": [-0.87, 0.61, 7.4, 8.3, 9.0], "RPBE": [-1.02, 0.59, 7.6, 8.5, 9.2], "bonds_at_the_saddle": "C–H 1.64 Å", "log10_prefactor": 13.7}, {"step": "Rh(CH2CHCHCH2)(Cp)* → Rh(CH2CHCHCH2)Cp(g)", "rev-vdW-DF2": [3.84, 3.84, -23.7, -16.5, -11.4], "r²SCAN+rVV10": [4.38, 4.38, -29.4, -21.2, -15.5], "optB88-vdW": [3.79, 3.79, -23.1, -16.0, -11.1], "RPBE": [1.25, 1.25, 3.9, 6.3, 7.9], "log10_prefactor": 17.3}], "HCOOH*": [{"step": "HCOOH* → COOH* + H*", "values": "as above"}, {"step": "HCOOH* → HCOO* + H*", "rev-vdW-DF2": [-0.83, 0.37, 10.5, 10.9, 11.1], "r²SCAN+rVV10": [-0.97, 0.32, 11.0, 11.3, 11.5], "optB88-vdW": [-0.83, 0.38, 10.4, 10.8, 11.1], "RPBE": [-0.75, 0.57, 8.4, 9.1, 9.7], "bonds_at_the_saddle": "O–H 1.40 Å", "log10_prefactor": 14.1}, {"step": "HCOOH* → HCOOH(g)", "rev-vdW-DF2": [1.0, 1.0, 6.0, 7.8, 8.9], "r²SCAN+rVV10": [1.19, 1.19, 3.9, 6.0, 7.5], "optB88-vdW": [1.03, 1.03, 5.7, 7.5, 8.7], "RPBE": [0.38, 0.38, 12.6, 13.1, 13.1], "log10_prefactor": 16.5}], "CH2CHCHCH2*": [{"step": "CH2CHCHCH2* → CH2CHCCH2* + H*", "values": "as above"}, {"step": "CH2CHCHCH2* → CH2CHCHCH2(g)", "rev-vdW-DF2": [2.88, 2.88, -12.6, -7.4, -3.7], "r²SCAN+rVV10": [3.29, 3.29, -17.0, -11.0, -6.8], "optB88-vdW": [2.79, 2.79, -11.6, -6.5, -3.0], "RPBE": [1.74, 1.74, -0.4, 2.7, 4.9], "log10_prefactor": 18.0}], "(Cp)*": [{"step": "(Cp)* → cyclo[CCHCHCHCH]* + H*", "values": "as above"}]}, "the_precursor_alone": {"about": "One dose and purge of the precursor on the clean face at 400 °C, in rev-vdW-DF2's simulation.", "gases_given_off_less_taken_up_per_nm2": {"H2(g)": 6.0, "Rh(CH2CHCHCH2)Cp(g)": -2.2, "CH2CHCHCH2(g)": 0.76, "C2H2(g)": 0.16}, "left_on_each_nm2": {"CHCHC*": 2.9, "C2*": 2.3, "C*": 0.83, "CCHCHCHC*": 0.43}, "one_of_its_routes": "Rh(CH2CHCHCH2)Cp(g) → Rh(s) + CH2CHCHCH2(g) + CCHCHCHC* + H2(g)", "steps": [{"step": "Rh(CH2CHCHCH2)Cp(g) → Rh(CH2CHCHCH2)(Cp)*", "values": "as above"}, {"step": "Rh(CH2CHCHCH2)(Cp)* → Rh(Cp)* + CH2CHCHCH2*", "values": "as above"}, {"step": "Rh(Cp)* → Rh* + (Cp)*", "values": "as above"}, {"step": "(Cp)* → cyclo[CCHCHCHCH]* + H*", "values": "as above"}, {"step": "cyclo[CCHCHCHCH]* → cyclo[CCCHCHCH]* + H*", "values": "as above"}, {"step": "cyclo[CCCHCHCH]* → CCHCHCHC*", "values": "as above"}, {"step": "CH2CHCHCH2* → CH2CHCHCH2(g)", "values": "as above"}, {"step": "2 H* → H2*, with no saddle by assumption", "values": "as above"}, {"step": "H2* → H2(g)", "values": "as above"}, {"step": "Rh* → Rh(s)", "values": "as above"}]}, "by_thermodynamics": {"about": "Each reactant's most favourable overall reaction by itself or with the film, whatever its rate, among the calculated solids and this network's gases, by rev-vdW-DF2's free energy at 300 °C.", "Rh(CH2CHCHCH2)Cp": {"reaction": "Rh(CH2CHCHCH2)Cp(g) → Rh(s) + 25/4 C(s) + 11/4 CH4(g)", "electronic energy, and free energy at 200, 300 and 400 °C with each gas at 1 bar, in eV": {"rev-vdW-DF2": [-4.74, -5.7, -5.88, -6.05], "r²SCAN+rVV10": [-4.87, -5.83, -6.01, -6.18], "optB88-vdW": [-4.88, -5.84, -6.02, -6.19], "RPBE": [-3.77, -4.73, -4.91, -5.08]}, "agreement": "The functionals agree on the sign at 300 °C, where they differ by up to 1.11 eV, or 19% of its mean size."}, "HCOOH": {"reaction": "HCOOH(g) → 3/4 CO2(g) + 1/4 CH4(g) + 1/2 H2O(g)", "electronic energy, and free energy at 200, 300 and 400 °C with each gas at 1 bar, in eV": {"rev-vdW-DF2": [-0.48, -0.78, -0.84, -0.9], "r²SCAN+rVV10": [-0.51, -0.81, -0.87, -0.93], "optB88-vdW": [-0.5, -0.8, -0.86, -0.92], "RPBE": [-0.62, -0.92, -0.98, -1.04]}, "agreement": "The functionals agree on the sign at 300 °C, where they differ by up to 0.14 eV, or 16% of its mean size."}}, "decomposition_in_the_gas": {"method": "Single points in Gaussian bases in our DFT code, on PBE0-D3(BJ) structures, for the single steps that a search with the learned potential OrbMol-v2 found likeliest. Saddles have transition-state theory's rates, and bonds that break without one a ceiling, from rejoining at every collision. The rates are for 10 Pa of the vapour in 100 Pa of N2, and are forward ones alone, so less is lost where the products rejoin. Surfaces, chains and routes of several steps aren't counted, and can be far faster. Against 5 measured rates of silanes' and aluminium alkyls' eliminations at high pressure, the rates were off by a mean factor of 18.1 in ωB97M-V, 19.8 in PBE0-D3(BJ) and 86.0 in r²SCAN-D4. As free-energy barriers, in ωB97M-V, 8 differences between them of over 0.2 eV (0.68 on average) were 29% off, and 100% had the right sign. So ωB97M-V missed our pass mark (tenfold, with differences under 50% off and 85% right in sign). No transition metal's rate was checked, nor the slowing at low pressure. These rates aren't in the simulation.", "Rh(CH2CHCHCH2)Cp": {"fastest_at_400_°C": "Rh(CH2CHCHCH2)Cp → RhCp + CH2CHCHCH2", "doubts": ["Some of these results are doubtful; see the notes after them."], "log10 of a ceiling on the calculated channels' forward rate per second at 200, 300 and 400 °C": {"ωB97M-V": [-13.3, -7.4, -3.3], "PBE0-D3(BJ)": [-15.5, -9.2, -4.9], "r²SCAN-D4": [-17.8, -11.2, -6.5], "ωB97M(2)": [-20.0, -13.0, -8.1], "CCSD(T)": [-18.4, -11.7, -6.9]}, "notes_on_the_results": {"doubts": ["The fastest channel, Rh(CH2CHCHCH2)Cp → RhCp + CH2CHCHCH2, needs a change of spin, so its real rate may be lower by many powers of ten.", "ωB97M-V's energy of Rh(CH2CHCHCH2)Cp → RhCp + CH2CHCHCH2 is 47 kJ/mol below CCSD(T)'s 361 (both electronic), so the main value is unsure."]}}, "HCOOH": {"fastest_at_400_°C": "HCOOH → H2O + CO", "log10 of the calculated channels' forward rate per second at 200, 300 and 400 °C": {"ωB97M-V": [-18.4, -13.1, -9.4], "PBE0-D3(BJ)": [-18.0, -12.8, -9.1], "r²SCAN-D4": [-16.7, -11.7, -8.2], "ωB97M(2)": [-18.3, -13.0, -9.3], "CCSD(T)": [-18.4, -13.1, -9.3]}}}}, "simulated_growth": {"about": "Simulated every 25 °C. Growth is the metal's atoms a nm² in the last cycle, and counts from 0.15. It's unlimited, as in chemical vapour deposition, if it's over 30 or if a dose of the precursor by itself still deposits over a quarter as much after 200 to 1,900 s of it, on the shared steps, which lack any traps or routes that this cycle's add. That deposit may then still be changing, by tenfold or more. What one reactant deposits otherwise is named at about that share, and etching is a net loss of the metal. Such rates assume an endless supply of gas. Self-limited growth needn't be saturated, since the cycle may clear the residues that stop a reactant by itself. A window is where growth is self-limited, the metal's share of the deposit is within 9 at.% of the film's, the precursor doesn't go on depositing with its residues, and no foreign solid is named. One is named only if it's favoured at the end of every dose (in unlimited growth, of the precursor's), among the elements and the incomplete set of compounds, nearly all binary, that were calculated. The face also has to hold over one atom a nm² of each of its foreign elements, even if only in whole ligands, so a solid may be favoured within a window too. Of several, the one that gains most for each of its atoms is named, though another may be more stable. Where the cycles swing, and no solid passes that test in all of them, one that passes it in over half of them is named. All four functionals put every checked deposition from a halide, a carbonyl or RuO4 too far uphill, by about half of its enthalpy's mean size, so a lack of growth, or etching, may be false even where they agree.", "doubt": "In the model all sites are alike, and each fragment and top has the best place that was found, so on this face every site can act as the step's edge, and the terraces have no paths of their own. As the precursor lands, a ligand already lets go of much of its hold on the metal, so its binding includes that, and its first barriers aren't those of the whole molecule. Whether a search finds such a form is partly chance, and can make similar precursors' binding differ by over 2 eV. The precursor's carbon has no sink in the model's main runs, so any that stays shuts the face, and limits the growth by assumption. A lack of deposition by the precursor alone, or a window's upper end, is therefore no sign that it's stable. In the other limit, if its carbon can also become graphite with no barrier, which may be too easy, the precursor alone first goes on depositing at 325 °C in rev-vdW-DF2. Only bare C atoms and chains become graphite, so any other fragments can jam the face, and delay that by over 100 K. At 300 to 350 °C in rev-vdW-DF2 the cycles don't settle, but swing, and their mean is given. Such swings need the model's uniform layer, and may not be real. Whether rev-vdW-DF2 has a window rests on which adsorbates are assumed to crowd each other.", "rev-vdW-DF2": {"outcomes": {"50 to 275 °C": "no growth of Rh, with solid C favoured", "300 to 350 °C": "self-limited growth, with solid C favoured", "375 to 650 °C": "self-limited growth"}, "°C": [100, 150, 200, 250, 300, 350, 400], "Rh in a cycle": [0, 0, 0, 0, 0.23, 1.5, 2.1], "Rh from the precursor alone, with no sink for its carbon": [0, 0, 0, 0, 0, 0, 0], "Rh from the precursor alone, if its residues can form solids, and its carbon graphite, with no barrier": [0, 0.019, 0, 0, 0, 3.8, 3.8], "still_changing_in_the_last_cycle": "225 °C", "where_the_layer_swings_from_cycle_to_cycle_so_that_the_last_ones'_mean_is_given": "300 to 350 °C", "C left in broken ligands by its first dose": [19, 19, 19, 18, 17, 17, 16], "at_275_°C_where_the_cycles_give_no_growth": {"left_on_each_nm2": {"CHCHC*": 5.5, "O*": 1.6, "C2*": 0.1}, "most_limiting_step": "H2* → H2(g), in the dose and purge of HCOOH. Its barrier on the bare face is 0.59 eV. Made ten times faster both ways, it raises the growth a few cycles later from 0.094 to 0.88, the most of 20 tried that pile up no residue. Over the last 20 of 200 more cycles the mean growth is 0.92 with that haste, and 0.094 without."}}, "r²SCAN+rVV10": {"outcomes": {"50 to 300 °C": "no growth of Rh, with solid C favoured", "325 to 350 °C": "self-limited growth, with solid C favoured", "375 to 650 °C": "self-limited growth"}, "°C": [100, 150, 200, 250, 300, 350, 400], "Rh in a cycle": [0, 0, 0, 0, 0, 1.4, 1.7], "Rh from the precursor alone, with no sink for its carbon": [0, 0, 0, 0, 0, 0, 0], "Rh from the precursor alone, if its residues can form solids, and its carbon graphite, with no barrier": [0, 0, 0.011, 0, 0, 0, 3.5], "C left in broken ligands by its first dose": [19, 19, 19, 18, 18, 17, 17], "at_300_°C_where_the_cycles_give_no_growth": {"left_on_each_nm2": {"CHCHC*": 5.7, "O*": 1.9}, "most_limiting_step": "CHCHC* → CHC* + CH*, in the dose and purge of HCOOH. Its barrier on the bare face is 1.26 eV. Made ten times faster both ways, it raises the growth a few cycles later from 0.00039 to 0.0056, the most of 27 tried that pile up no residue. Over the last 20 of 200 more cycles the mean growth is 0.0057 with that haste, and 0.00039 without."}}, "optB88-vdW": {"outcomes": {"50 to 275 °C": "no growth of Rh, with solid C favoured", "300 to 350 °C": "self-limited growth, with solid C favoured", "375 to 650 °C": "self-limited growth"}, "°C": [100, 150, 200, 250, 300, 350, 400], "Rh in a cycle": [0, 0, 0, 0, 0.77, 2.2, 2.2], "Rh from the precursor alone, with no sink for its carbon": [0, 0, 0, 0, 0, 0, 0.025], "Rh from the precursor alone, if its residues can form solids, and its carbon graphite, with no barrier": [0, 0, 0, 0, 0, 4.0, 3.9], "C left in broken ligands by its first dose": [19, 19, 19, 18, 18, 17, 16], "at_275_°C_where_the_cycles_give_no_growth": {"left_on_each_nm2": {"CHCHC*": 5.7, "O*": 1.6}, "most_limiting_step": "CHCHC* → CHC* + CH*, in the dose and purge of HCOOH. Its barrier on the bare face is 1.28 eV. Made ten times faster both ways, it raises the growth a few cycles later from 0.00049 to 0.0063, the most of 24 tried that pile up no residue. Over the last 20 of 200 more cycles the mean growth is 0.0065 with that haste, and 0.00049 without."}}, "RPBE": {"outcomes": {"50 to 450 °C": "no growth of Rh, with solid C favoured", "475 to 500 °C": "self-limited growth, with solid C favoured", "525 to 650 °C": "self-limited growth"}, "°C": [100, 150, 200, 250, 300, 350, 400], "Rh in a cycle": [0, 0, 0, 0, 0, 0.025, 0.059], "Rh from the precursor alone, with no sink for its carbon": [0, 0, 0, 0, 0, 0, 0], "Rh from the precursor alone, if its residues can form solids, and its carbon graphite, with no barrier": [0.0058, 0.016, 0, 5.8, 5.8, 8.0, 5000], "C left in broken ligands by its first dose": [11, 14, 14, 12, 12, 12, 11], "at_400_°C_where_the_cycles_give_no_growth": {"left_on_each_nm2": {"C*": 6.2, "C2*": 1.4, "Rh*": 0.079}}}, "rev-vdW-DF2, if every adsorbate crowds every other": {"50 to 450 °C": "no growth of Rh, with solid C favoured", "475 to 650 °C": "self-limited growth, with solid C favoured"}}, "one_simulated_cycle": {"about": "Cycle 3 of rev-vdW-DF2's simulation at 400 °C, on each nm². Only the largest amounts are given.", "doses": [{"dose": "Rh(CH2CHCHCH2)Cp", "gases_given_off_less_taken_up": {"H2(g)": 5.9, "Rh(CH2CHCHCH2)Cp(g)": -2.1, "CH2CHCHCH2(g)": 0.74, "C2H2(g)": 0.13, "CO(g)": 0.028}, "left_after_its_purge": {"CHCHC*": 2.9, "C2*": 2.4, "C*": 0.87, "CCHCHCHC*": 0.41}}, {"dose": "HCOOH", "gases_given_off_less_taken_up": {"HCOOH(g)": -77000, "CO(g)": 55000, "H2O(g)": 55000, "H2(g)": 22000, "CO2(g)": 22000, "C2H2(g)": 0.045}, "left_after_its_purge": {"C*": 0.32}}]}, "simulated_window_up_to_400_°C": {"rev-vdW-DF2": "375 to 400 °C", "r²SCAN+rVV10": "375 to 400 °C", "optB88-vdW": "375 to 400 °C", "RPBE": "none", "agreement": "The functionals disagree on whether there is one.", "rev-vdW-DF2, if every adsorbate crowds every other": "none", "what the precursor's own deposition leaves of each window if its carbon can also become graphite with no barrier": {"rev-vdW-DF2": "none", "r²SCAN+rVV10": "none", "optB88-vdW": "none"}, "caveat": "Within rev-vdW-DF2's window, a long dose of the precursor by itself favours solid C. It might go on decomposing on that solid, which the model can't show, so a real window may end far lower.", "solids_within_a_cycle": "At 400 °C rev-vdW-DF2 favours solid C after Rh(CH2CHCHCH2)Cp, by 1.11 eV an atom. The model keeps such atoms on top, for another dose to remove, so a real film may be less pure, or that solid.", "self-limited growth, without the window's other conditions": {"rev-vdW-DF2": "300 to 400 °C", "r²SCAN+rVV10": "325 to 400 °C", "optB88-vdW": "300 to 400 °C", "RPBE": "none"}}}